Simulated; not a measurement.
{"formula": "NaAgZnF4", "space_group": "Imma", "property": "point defect", "of": {"defect": "Ag vacancy"}, "method": {"name": "HSE06 supercell at one k-point, with the atoms held where r²SCAN left them after a search in PBEsol, and corrected for its size", "program": "VASP 6.6.1, with our DFT code for the band gap and the permittivities, and pydefect 0.10.1 for the correction", "known_error": "This sort of defect wasn't checked systematically, but donors' levels deeper than 0.1 eV were 0.3 eV from measured ones on average, and anion vacancies' 0.5 eV; it binds localised holes less deeply than our study in r²SCAN, by up to 2 eV in the widest gaps."}, "notes": ["Charges from +1 to −1 were calculated, in a supercell of 84 atoms whose images lie 11.3 Å apart. There, at one mean-value k-point, away from Γ, VASP relaxed six defect structures with PBEsol, and then, with r²SCAN, the best at each charge that the defect held. A relaxation stops, often at its first step in the second functional, once it is predicted to gain under 4 meV more in the first or 8 meV in the second, and that gain is counted. One that runs out of steps may have up to 50 meV left. The size correction (after Kumagai and Oba) uses a static permittivity of 5.4 to 6.9 by axis.", "The remaining notes are on the crystal's structure and ground state.", "r²SCAN puts Cu's and Ag's filled d levels too high, so such a compound's gap is typically 1 to 2 eV too narrow, and can close."], "caution": "Some of these results are doubtful; see the notes after them.", "values": {"host_band_gap_eV": 3.78, "stable_charges": [0, -1], "further_charges_may_be_stable": true, "transition_levels": [{"charges": "0/-1", "above_valence_band_eV": null, "below_conduction_band_eV": null}]}, "structure": {"cell": {"a": 6.292, "b": 6.698, "c": 9.392}, "sites": [["Na", "4a", 0, 0, 0], ["Ag", "4e", 0, 0.25, 0.6296], ["Zn", "4c", 0.25, 0.25, 0.25], ["F", "8h", 0, 0.0468, 0.244], ["F", "8i", 0.2338, 0.25, 0.0404]], "relaxed_in": "r²SCAN", "starting_structure": "a calculated one from the Alexandria database"}, "ground_state": {"method": "r²SCAN", "program": "our DFT code", "energy_above_hull_meV_per_atom": 48, "magnetic_order": "none"}, "notes_on_the_results": {"notes": ["VASP then ran HSE06 on two of the defect's structures and on the perfect cell, with the atoms held. Those are the states that were stable in r²SCAN or might become so, and the hybrid hasn't tested any other charge. The valence-band top is the perfect cell's highest level, moved by r²SCAN's step from its k-point to the true top, and the gap of 3.8 eV is HSE06's by our DFT code.", "As the Fermi level rises through the gap, the defect's charge goes from 0 to −1. (0/−1) isn't settled: at a charge of 0, the study in r²SCAN, with self-interaction taken out, traps its hole, and the hybrid binds it less than that study does, and by under 0.6 eV if at all, on a structure from that study. It isn't known whether the defect can turn positive.", "Counting from the valence-band top, the study from r²SCAN's energies, in the same gap, has (0/−1) at 1.79 eV. That study's energy at a charge of 0 isn't plain r²SCAN's, whose self-interaction tends to spread a carrier. The trapped hole's energy is taken from its orbital, as calculated in the same structure without that carrier.", "At a charge of −1, its 4 nearest F (at first 2.31 Å away) move about 0.05 Å outwards.", "With self-interaction taken out, the study in r²SCAN traps a hole 1.79 eV from the valence-band top, at a charge of 0. Methods can differ by half an eV or more on such a carrier, even on one structure.", "These further numbers aren't settled. A state at a charge of 0 isn't counted, since a carrier is bound less than in r²SCAN with its self-interaction taken out. If it is counted, then by HSE06's own states, at 0 and −1, (0/−1) lies 0.33 eV above the valence-band top.", "No starting structure put a second hole into the first one's distortion, so a state with two may lie lower than any here, which would deepen its level or add one.", "HSE06 often makes so wide a gap too narrow, by a few tenths of an eV or, in the widest, by over 2 eV, so levels may lie further from one edge or both than is given, and one just inside the true gap may be missed."]}, "run_times": {"this_property": ["Our DFT code, r²SCAN single point (14 atoms, 48 k-points): 10 s on 4 vCPUs (Intel Xeon).", "Our DFT code, HSE06 single point with band energies (14 atoms, 48 k-points, bands at 1 k-point): 52 s on 16 vCPUs (Intel Xeon).", "Our DFT code, r²SCAN single point with band energies (14 atoms, 5×5×5 k-mesh, bands at 4 k-points): 16 s on 4 vCPUs (Intel Xeon).", "Our DFT code, r²SCAN DFPT Γ-point phonons, permittivity and Born charges with their ground state (14 atoms, 72 k-points, further k-points of its own for the field's response): 79 s on 16 vCPUs (Intel Xeon).", "pydefect, finite-size charge corrections, 11 runs: 1 to 3 s each on 4 vCPUs (AMD EPYC), summing to 22 s.", "Its runs, timed or not, include those on the perfect crystal, and the semilocal search for the defect's structures."]}}